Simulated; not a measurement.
{"formula": "Hf3ZrO8", "space_group": "P-1", "property": "electronic permittivity and Born charges", "method": {"name": "HSE06 perturbation theory, with the ions held, on the structure from r²SCAN", "program": "dft", "known_error": "In our tests of HSE06 on 19 crystals without moments, the electronic permittivity was typically 2% from the measured one, and at worst 35% too low."}, "notes": ["Those differ slightly, which adds to the error of any difference between the runs, and can by itself fail a check.", "The indices and the reflectance, at normal incidence, hold well below the gap and above the vibrations, and the polarisability is by Clausius and Mossotti's relation. A single permittivity is a mean over directions, and the single index and the reflectance follow from the mean electronic permittivity. The principal indices are listed lowest first, and the birefringence is their spread.", "Tensors have x along a and y in the plane of a and b, and a Born tensor is that of the atom at its site's listed position, with a row for each direction of the field. An element's sites are numbered in the structure's order.", "The structure's stability wasn't tested in HSE06.", "The values leave out spin–orbit coupling.", "The remaining notes are on the crystal's structure and ground state.", "The gap in r²SCAN is typically 20 to 30% too narrow, by our tests."], "caution": "Some of these results are doubtful; see the notes after them.", "values": {"electronic_permittivity": 4.34, "refractive_index": 2.08, "principal_refractive_indices": [2.034, 2.101, 2.111], "birefringence": 0.078, "reflectance_below_the_gap": 0.123, "electronic_polarisability_Å3_per_formula_unit": 17.5, "electronic_permittivity_tensor": [[4.41, -0.12, 0], [-0.12, 4.19, 0.01], [0, 0.01, 4.42]], "born_charges_e": [{"site": "Hf1", "mean": 5.1, "tensor": [[5.24, -0.19, -0.35], [-0.17, 4.78, -0.33], [-0.12, -0.14, 5.27]]}, {"site": "Hf2", "mean": 5.11, "tensor": [[5.26, -0.19, -0.34], [-0.23, 4.77, -0.3], [-0.15, -0.16, 5.32]]}, {"site": "Hf3", "mean": 5.09, "tensor": [[5.28, -0.24, 0.34], [-0.24, 4.79, 0.33], [0.13, 0.18, 5.19]]}, {"site": "Zr", "mean": 5.17, "tensor": [[5.34, -0.21, 0.33], [-0.21, 4.84, 0.33], [0.13, 0.16, 5.32]]}, {"site": "O1", "mean": -2.55, "tensor": [[-2.37, 0.01, -0.16], [0.05, -2.55, 0.42], [-0.2, 0.37, -2.73]]}, {"site": "O2", "mean": -2.54, "tensor": [[-2.37, 0, 0.14], [0.04, -2.54, -0.41], [0.2, -0.35, -2.7]]}, {"site": "O3", "mean": -2.53, "tensor": [[-2.35, 0.01, -0.12], [0.05, -2.55, 0.38], [-0.17, 0.32, -2.68]]}, {"site": "O4", "mean": -2.52, "tensor": [[-2.36, -0.01, 0.15], [0.02, -2.53, -0.37], [0.17, -0.34, -2.68]]}, {"site": "O5", "mean": -2.59, "tensor": [[-2.95, 0.24, 1.07], [0.2, -2.24, 0.62], [1.28, 0.62, -2.58]]}, {"site": "O6", "mean": -2.57, "tensor": [[-2.89, 0.2, 1.04], [0.18, -2.28, 0.66], [1.22, 0.63, -2.55]]}, {"site": "O7", "mean": -2.6, "tensor": [[-2.92, 0.17, -1.08], [0.13, -2.26, -0.67], [-1.27, -0.66, -2.62]]}, {"site": "O8", "mean": -2.57, "tensor": [[-2.9, 0.21, -1.03], [0.18, -2.24, -0.64], [-1.23, -0.63, -2.56]]}]}, "structure": {"cell": {"a": 5.124, "b": 5.304, "c": 10.385, "alpha": 89.94, "beta": 89.92, "gamma": 80.54}, "sites": [["Hf", "2i", 0.2232, 0.2082, 0.4791], ["Hf", "2i", 0.2236, 0.2084, 0.9794], ["Hf", "2i", 0.2244, 0.7089, 0.7712], ["Zr", "2i", 0.224, 0.7088, 0.2711], ["O", "2i", 0.0497, 0.9791, 0.1281], ["O", "2i", 0.0504, 0.4769, 0.1206], ["O", "2i", 0.0526, 0.9777, 0.6284], ["O", "2i", 0.0536, 0.4797, 0.6207], ["O", "2i", 0.4289, 0.3458, 0.8335], ["O", "2i", 0.4303, 0.342, 0.3333], ["O", "2i", 0.4306, 0.844, 0.4175], ["O", "2i", 0.4314, 0.8451, 0.9164]], "relaxed_in": "r²SCAN", "starting_structure": "an ordered model of a disordered alloy, made by putting other elements into a structure from the Materials Project or the Crystallography Open Database and relaxing it with the learned potential PET-OMat"}, "ground_state": {"method": "r²SCAN", "program": "dft", "energy_above_hull_meV_per_atom": 0, "magnetic_order": "none"}, "notes_on_the_results": {"notes": ["The field's k-mesh was a little too coarse. So HSE06's response is corrected by two thirds of the change that r²SCAN shows from that mesh to a converged one, since HSE06's electronic permittivity changed by about that share in our tests. Uncorrected, the mean electronic permittivity is 4.31."]}, "run_times": {"this_property": ["HSE06 single point (24 atoms, 12 k-points): 19 s on 16 vCPUs (AMD EPYC).", "HSE06 DFPT permittivity and Born charges with their ground state (24 atoms, 12 k-points): 9.1 min on 16 vCPUs (AMD EPYC).", "r²SCAN DFPT permittivity and Born charges with their ground state (24 atoms, 12 k-points): 62 s on 16 vCPUs (AMD EPYC).", "r²SCAN DFPT permittivity and Born charges with their ground state (24 atoms, 40 k-points, further k-points of its own for the field's response): 30 s on 16 vCPUs (AMD EPYC).", "Together these used 2.9 vCPU-hours."]}}